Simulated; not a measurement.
{"formula": "Mg31ZnO32", "space_group": "Pm-3m", "property": "large polarons", "method": {"name": "r²SCAN, by Fröhlich's model and Feynman's solution of it, from the band masses, the Born charges and the vibrations at Γ", "program": "dft", "known_error": "In our tests on six simple semiconductors and halides, the electrons' coupling lay within 20% of the value that follows from measurements in five (listed by Devreese, arXiv:cond-mat/0004497) and was half of it in CuCl (whose measured phonon we took from memory), and holes, edges of d or f bands and compounds of Pb, Bi or Po weren't tested."}, "notes": ["Masses are in electron masses, at the polar phonons' energy from each band edge, and α is the Fröhlich coupling. The model leaves out short-range forces, which can trap a carrier whatever its α.", "The remaining notes are on the crystal's structure and ground state.", "The gap in r²SCAN is typically 20 to 30% too narrow, by our tests."], "values": {"electron_frohlich_coupling": 1.76, "electron_polaron_binding_meV": 158, "electron_polaron_mass_m_e": 0.54, "hole_frohlich_coupling": 5.67, "hole_polaron_binding_meV": null, "hole_polaron_mass_m_e": null, "mean_longitudinal_polar_phonon_meV": 88}, "structure": {"cell": {"a": 8.413}, "sites": [["Mg", "1a", 0, 0, 0], ["Mg", "3c", 0, 0.5, 0.5], ["Mg", "3d", 0.5, 0, 0], ["Mg", "12i", 0, 0.2501, 0.2501], ["Mg", "12j", 0.5, 0.2501, 0.2501], ["Zn", "1b", 0.5, 0.5, 0.5], ["O", "6e", 0.2499, 0, 0], ["O", "6f", 0.2472, 0.5, 0.5], ["O", "8g", 0.2502, 0.2502, 0.2502], ["O", "12h", 0.2498, 0.5, 0]], "relaxed_in": "r²SCAN", "starting_structure": "a guess, made by putting other elements into another crystal's structure, and relaxing or resizing it with learned potentials"}, "ground_state": {"method": "r²SCAN", "program": "dft", "energy_above_hull_meV_per_atom": 3, "magnetic_order": "none"}, "notes_on_the_results": {"notes": ["ε∞ is 3.04 and ε₀ is 10.0, and 1/ε∞ − 1/ε₀, as a mean over directions, is 0.229. The longitudinal polar modes that screen most lie at about 89 meV.", "Electrons: the conductivity mass is 0.39, and α uses ⟨√m⟩² = 0.38. Summed over the polar modes, α is 1.76, and with a mean phonon of 88 meV the length √(ħ/2mω) is 10.7 Å. The polaron is bound by 158 meV, and its mass is 0.54.", "Holes: the conductivity mass is 5.3, and α uses ⟨√m⟩² = 3.9. Summed over the polar modes, α is 5.67, and with a mean phonon of 88 meV the length √(ħ/2mω) is 3.3 Å. The polaron is bound by 552 meV, and its mass is 38. With the band's anisotropy, the coupling adds to the polaron's mass, to first order, as α = 6.53 would in a round band. By direction and band, the masses run from about 1.9 to 13 or more, so one mass stands for them only roughly. The polaron's binding and mass count as no value, since so strongly coupled a carrier may well trap itself and hop, which a large polaron's model doesn't describe.", "Each band within 0.12 eV of an edge is calculated out to 0.4 Å⁻¹ from it, and interpolated smoothly between the calculated directions. The conductivity mass is from the carriers' mean squared speed in those bands, by Boltzmann's weights. Their kT is set to two fifths of the phonons' energy, so that a parabolic band's current would be carried at that energy.", "For the coupling and the range of masses, a band is taken as a parabola in each direction, which understates α and the polaron's mass where it flattens further out. Where it doesn't reach the phonons' energy, the parabola is fitted where it comes nearest to that, and is rough. In the coupling, a split-off band counts by its Boltzmann factor at 300 K, or is left out if it's over 0.04 eV away and flat in some direction. A polaron's mass is the conductivity mass times the factor that Feynman's whole solution gives for the ellipsoid that best fits its band."]}, "run_times": {"this_property": ["r²SCAN DFPT Γ-point phonons, permittivity and Born charges with their ground state (64 atoms, 3×3×3 k-mesh, further k-points of its own for the field's response): 2.7 min on 16 vCPUs (AMD EPYC).", "r²SCAN single point with band energies, 2 runs (64 atoms, 3×3×3 k-mesh, bands at 49 k-points): 31 to 32 s each on 16 vCPUs (AMD EPYC).", "Together these used 60 vCPU-minutes."]}}